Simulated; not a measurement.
{"formula": "TiSi2", "space_group": "Fddd", "property": "phonon-limited electrical resistivity", "method": {"name": "Harmonic phonons and their coupling to the electrons by linear response in r²SCAN, without spin–orbit coupling, and then the Boltzmann equation, whose result our own script scales to the converged plasma energy", "program": "dft", "known_error": "In our tests it gave 0.35 to 1.6 times the measured resistivities of 37 compounds, and typically 0.85 times."}, "notes": ["The mesh of phonons stands for a supercell 14 Å wide. The electrons' smearing of 0.4 eV, with which the phonons were calculated, can hide a weak charge-density wave.", "The resistivity that is given without an axis is the inverse of the conductivity's mean over directions, the mean free path is a mean too, and the plasma energy a root mean square.", "In our tests on 20 superconductors, λ in r²SCAN was typically 1.5 times the value inferred from experiment.", "The remaining notes are on the crystal's structure and ground state.", "A real form can lie above another if it is made at high pressure or temperature. DFT can also misrank two forms, as r²SCAN puts rutile above anatase, and hcp Co above bcc."], "caution": "Some of these results are doubtful; see the notes after them.", "structure": {"origin_choice": 2, "cell": {"a": 4.779, "b": 8.24, "c": 8.514}, "sites": [["Ti", "8a", 0.125, 0.125, 0.125], ["Si", "16f", 0.125, 0.4624, 0.125]], "relaxed_in": "r²SCAN", "starting_structure": "a measured one from the Crystallography Open Database"}, "values": {"resistivity_300K_microohm_cm": 11, "resistivity_by_axis_300K_microohm_cm": {"a": 10, "b": 12, "c": 12}, "resistivity_rise_300K_percent_per_K": 0.42, "resistivity_77K_microohm_cm": 0.73, "resistivity_of_8nm_wire_along_best_of_three_axes_300K_microohm_cm": 22, "current_weighted_mean_free_path_300K_nm": 12, "drude_lifetime_300K_fs": 15, "electronic_thermal_conductivity_by_wiedemann_franz_300K_W_per_m_K": 66, "plasma_energy_eV": 5.3, "root_mean_square_fermi_speed_1e6_m_per_s": 0.65, "states_of_both_spins_at_fermi_level_per_eV_per_atom": 0.36, "electron_phonon_coupling_lambda": 0.3, "transport_electron_phonon_coupling": 0.31, "phonon_energy_below_which_half_of_the_transport_coupling_lies_meV": 32}, "measured": ["The measured resistivity is 12 μΩ cm, at an unstated temperature, by four-point probe, on a film (Cleary et al., Journal of the Optical Society of America B, 2010).", "A measured resistivity includes scattering by defects, and in a magnet by spins.", "Measured: plasma energy 4.2 eV (optical).", "Measured: plasma energy 4.2 eV (Drude fit to optical constants).", "Measured: resistivity 16.9 μΩ cm (bulk material, depends strongly on preparation).", "Measured: resistivity 16.1 μΩ cm.", "Measured: resistivity 18 μΩ cm (C54).", "Measured: resistivity 18 μΩ cm (bulk material, depends strongly on preparation).", "Measured: resistivity 15 μΩ cm (bulk).", "Measured: resistivity 15 μΩ cm (C54).", "Measured: resistivity 17 μΩ cm (silicide on bulk Si).", "Measured: resistivity 15 μΩ cm (C54, approximate)."], "ground_state": {"method": "r²SCAN", "program": "dft", "energy_above_hull_meV_per_atom": 23, "magnetic_order": "none"}, "notes_on_the_results": {"notes": ["In μΩ cm, the resistivity is 1207 times the transport coupling, λ_tr, over the square of the plasma energy in eV, times 0.87 for how fully 300 K excites the phonons, and times 0.98 for the rest: the current favours the states that scatter least, and the bands change within kT of the Fermi level. The rise with temperature and the value at 77 K are by Ziman's formula, which at 77 K lay 10 to 80% above the full Boltzmann equation in our tests.", "The wire is a square one along a, the best of three directions at right angles, whose walls scatter every electron diffusely.", "The mean free path isn't scaled to the converged plasma energy, and its convergence with the mesh for the Fermi surface wasn't checked. With an eighth of the points on the mesh for the Fermi surface, the resistivity comes out within 1%, and the wire's differs by 1%. The full mesh's density of states is within 3% of the converged one. The phonons' own mesh wasn't refined. The phonons were calculated directly at none of the wavevectors that would double the primitive cell, so an instability there could be missed.", "The remaining notes are on the crystal's structure and ground state.", "The crystal lies 23 meV per atom above another structure of this formula, one from the Materials Project in space group Cmcm."]}, "run_times": {"this_property": ["r²SCAN single point, 2 runs (6 atoms): 1 s (5×5×5 k-mesh) and 8 s (1,080 k-points) on 4 vCPUs.", "r²SCAN relaxation (6 atoms, 8×8×8 k-mesh, 2 steps): 7 s on 4 vCPUs (AMD EPYC).", "r²SCAN DFPT electron–phonon coupling with its ground state, Boltzmann resistivity and Eliashberg equations (6 atoms, 6×6×6 k-mesh, 3×3×3 q-mesh, 18×18×18 fine k- and q-mesh): 54 min on 16 vCPUs (AMD EPYC).", "Together these used 14 vCPU-hours."]}}